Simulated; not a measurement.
{"formula": "Ba3Pb2TeO9", "space_group": "P-1", "property": "electric field gradients and quadrupole couplings", "method": {"name": "r²SCAN", "program": "dft", "known_error": "In our tests on 74 crystals, 83 quadrupole couplings of various elements lay typically 10% from the measured ones, and within 25% four times in five, though small ones can be far off."}, "notes": ["The gradients are for atoms at rest. Vzz is the tensor's principal value of largest size. A coupling is the size of eQVzz/h, for the isotope's tabulated quadrupole moment Q (Stone, IAEA, INDC(NDS)-0833, 2021). A site's number counts its element's sites in the structure's order.", "Spin–orbit coupling is left out, which can move the gradients at and beside Pb and Te. In our tests it moved some heavy elements' by next to nothing, and Bi's in Bi₂Se₃ by over half.", "We haven't compared a gradient at Pb1, Pb2 and Pb3 with measurement, so the known error doesn't cover it."], "caution": "Some of these results are doubtful; see the notes after them.", "structure": {"cell": {"a": 6.091, "b": 6.101, "c": 13.654, "alpha": 78.14, "beta": 77.02, "gamma": 89.83}, "sites": [["Ba", "2i", 0.0784, 0.5741, 0.837], ["Ba", "2i", 0.2508, 0.7572, 0.4991], ["Ba", "2i", 0.4155, 0.9182, 0.1641], ["Pb", "1a", 0, 0, 0], ["Pb", "1e", 0.5, 0.5, 0], ["Pb", "2i", 0.3337, 0.3379, 0.3328], ["Te", "2i", 0.1675, 0.1599, 0.6708], ["O", "2i", -0.0008, 0.5693, 0.3454], ["O", "2i", 0.0576, 0.1119, 0.8219], ["O", "2i", 0.094, 0.0129, 0.3354], ["O", "2i", 0.2081, 0.2828, -0.0024], ["O", "2i", 0.2748, 0.2035, 0.5231], ["O", "2i", 0.2875, 0.7988, 0.9863], ["O", "2i", 0.3351, 0.8894, 0.6877], ["O", "2i", 0.3939, 0.4423, 0.1592], ["O", "2i", 0.4279, 0.3334, 0.6769]], "relaxed_in": "r²SCAN", "starting_structure": "a guess, made by putting other elements into another crystal's structure, and relaxing or resizing it with learned potentials"}, "values": {"sites": {"Ba1": {"Vzz_1e21_V_per_m2": -5.9, "asymmetry": 0.72, "isotope": "137Ba", "quadrupole_coupling_size_MHz": 33.7, "highest_NQR_line_MHz": 18.2}, "Ba2": {"Vzz_1e21_V_per_m2": -5.66, "asymmetry": 0.59, "isotope": "137Ba", "quadrupole_coupling_size_MHz": 32.3, "highest_NQR_line_MHz": 17.0}, "Ba3": {"Vzz_1e21_V_per_m2": -6.05, "asymmetry": 0.94, "isotope": "137Ba", "quadrupole_coupling_size_MHz": 34.5, "highest_NQR_line_MHz": 19.6}, "Pb1": {"Vzz_1e21_V_per_m2": 41.2, "asymmetry": 0.02}, "Pb2": {"Vzz_1e21_V_per_m2": -32.4, "asymmetry": 0.01}, "Pb3": {"Vzz_1e21_V_per_m2": -12.7, "asymmetry": 0.02}, "Te": {"Vzz_1e21_V_per_m2": 3.75, "asymmetry": 0.09}, "O1": {"Vzz_1e21_V_per_m2": 11.5, "asymmetry": 0.08, "Vzz_axis": "towards a neighbouring Te", "isotope": "17O", "quadrupole_coupling_size_MHz": 7.15, "highest_NQR_line_MHz": 2.14}, "O2": {"Vzz_1e21_V_per_m2": 13.1, "asymmetry": 0.02, "Vzz_axis": "towards a neighbouring Te", "isotope": "17O", "quadrupole_coupling_size_MHz": 8.12, "highest_NQR_line_MHz": 2.44}, "O3": {"Vzz_1e21_V_per_m2": 11.5, "asymmetry": 0.03, "Vzz_axis": "towards a neighbouring Te", "isotope": "17O", "quadrupole_coupling_size_MHz": 7.13, "highest_NQR_line_MHz": 2.14}, "O4": {"Vzz_1e21_V_per_m2": 12.7, "asymmetry": 0.02, "Vzz_axis": "towards a neighbouring Pb", "isotope": "17O", "quadrupole_coupling_size_MHz": 7.83, "highest_NQR_line_MHz": 2.35}, "O5": {"Vzz_1e21_V_per_m2": 10.8, "asymmetry": 0.01, "Vzz_axis": "towards a neighbouring Te", "isotope": "17O", "quadrupole_coupling_size_MHz": 6.7, "highest_NQR_line_MHz": 2.01}, "O6": {"Vzz_1e21_V_per_m2": 12.7, "asymmetry": 0.02, "Vzz_axis": "towards a neighbouring Pb", "isotope": "17O", "quadrupole_coupling_size_MHz": 7.87, "highest_NQR_line_MHz": 2.36}, "O7": {"Vzz_1e21_V_per_m2": 11.5, "asymmetry": 0.05, "Vzz_axis": "towards a neighbouring Te", "isotope": "17O", "quadrupole_coupling_size_MHz": 7.15, "highest_NQR_line_MHz": 2.14}, "O8": {"Vzz_1e21_V_per_m2": 12.8, "asymmetry": 0.01, "Vzz_axis": "towards a neighbouring Pb", "isotope": "17O", "quadrupole_coupling_size_MHz": 7.92, "highest_NQR_line_MHz": 2.38}, "O9": {"Vzz_1e21_V_per_m2": 11.4, "asymmetry": 0.03, "Vzz_axis": "towards a neighbouring Te", "isotope": "17O", "quadrupole_coupling_size_MHz": 7.09, "highest_NQR_line_MHz": 2.13}}}, "ground_state": {"method": "r²SCAN", "program": "dft", "energy_above_hull_meV_per_atom": 2, "magnetic_order": "none"}, "notes_on_the_results": {"notes": ["By Löwdin's projections, O2's p orbital along the axis of Vzz holds 1.46 electrons, and the two across it 1.79 each on average; O6's p orbital along the axis of Vzz holds 1.45 electrons, and the two across it 1.77 each on average; O8's p orbital along the axis of Vzz holds 1.43 electrons, and the two across it 1.77 each on average. These counts move charge from anions to cations, so they compare only between sites with like neighbours, and to about 0.03 electron. In our tests such counts followed large changes of a gradient, but not always those of about 10%.", "Where the asymmetry is near 1, Vzz's sign and axis say little.", "The remaining notes are on the crystal's structure and ground state.", "At its size, the gap in r²SCAN is typically 20 to 40% too narrow, by our tests, and can be under half the real one."]}, "run_times": {"this_property": ["r²SCAN single point with electric field gradients (30 atoms, 100 k-points): 46 s on 16 vCPUs (Intel Xeon).", "r²SCAN single point (30 atoms, 100 k-points): 65 s on 16 vCPUs (Intel Xeon).", "Together these used 30 vCPU-minutes."]}}